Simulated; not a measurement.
{"formula": "ZrTc2", "space_group": "P6_3/mmc", "property": "relaxed structure and formation energy", "method": {"name": "r²SCAN", "program": "dft", "known_error": "On alloys and other crystals with few anions or none in our tests, it missed measured formation enthalpies by 0.05 eV per atom and volumes by 1.5% on average. Its competing phases and elements may have used one too. Put on one zero, their energies agreed within 0.13 meV per atom in nine of ten, but about one magnetic run in fifty ended in another state."}, "notes": ["A learned potential took the relaxation's first steps, and DFT finished it. No distortion of lower symmetry was looked for, except any that an order of spins or orbitals brings, so the crystal may be unstable against one.", "The hull is built from a list of measured and predicted phases of these elements, in the same method. Most of those were relaxed by a learned potential and then loosely by DFT, which in a few left the potential's cell as it was.", "In our tests the cohesive energies of 22 transition metals missed by 0.4 eV per atom on average, and a compound carries its elements' errors in proportion.", "The density takes Tc's mass number as 98.", "The states at the Fermi level are averaged over about 0.1 eV.", "A label such as Tc1 counts that element's sites, in the structure's order.", "The formation energy is relative to ω-Zr (lower in r²SCAN than its usual form) and hcp Tc.", "The relaxed crystal is itself among the listed phases, one from the Materials Project.", "Technetium has no stable isotope, so this crystal is radioactive."], "structure": {"cell": {"a": 5.2, "c": 8.713}, "sites": [["Zr", "4f", "1/3", "2/3", 0.0622], ["Tc", "2a", 0, 0, 0], ["Tc", "6h", 0.8283, 0.6566, 0.25]], "relaxed_in": "r²SCAN", "before_relaxation": {"source": "a calculated one from the Materials Project", "space_group": "P6_3/mmc", "cell": {"a": 5.208, "c": 8.694}, "sites": [["Zr", "4f", "1/3", "2/3", 0.0623], ["Tc", "2a", 0, 0, 0], ["Tc", "6h", 0.8282, 0.6564, 0.25]]}}, "values": {"formation_energy_eV_per_atom": -0.353, "energy_above_hull_meV_per_atom": 0, "cohesive_energy_eV_per_atom": 6.42, "band_gap_eV": 0.0, "states_at_fermi_level_per_eV_per_atom": 0.9, "unenhanced_sommerfeld_coefficient_mJ_per_K2_per_mol_of_atoms": 2.13, "density_g_per_cm3": 9.34, "volume_Å3_per_atom": 17.0, "magnetic_order": "none", "dimensions_of_bonding": 3, "is_polar": false, "nearest_neighbours_Å": {"Tc–Tc": 2.52, "Zr–Tc": 3.05}, "neighbours": {"Zr": "12 Tc (3 at 3.05, 6 at 3.07 and 3 at 3.09 Å) and 4 Zr (3 at 3.19 and 1 at 3.27 Å)", "Tc1": "6 Tc at 2.67 Å and 6 Zr at 3.05 Å [icosahedron]", "Tc2": "6 Tc (2 at 2.52, 2 at 2.67 and 2 at 2.68 Å) and 6 Zr (4 at 3.07 and 2 at 3.09 Å) [icosahedron]"}, "lowest_mixture_of_other_formulas": [{"formula": "Zr5Tc24", "space_group": "I-43m", "share_of_atoms": 0.509, "formation_energy_eV_per_atom": -0.217, "structure_is_by_analogy": true}, {"formula": "ZrTc", "space_group": "Pm-3m", "share_of_atoms": 0.491, "formation_energy_eV_per_atom": -0.399, "structure_is_by_analogy": true}], "energy_above_that_mixture_meV_per_atom": -47}, "measured": ["Measured: band gap 0 eV (C14, a metal, no gap).", "Measured: volume 17.01 Å³/atom (diffraction)."], "notes_on_the_results": {"notes": ["Another structure of this formula, in space group P6_3/mmc too but with its atoms arranged differently, lies 16 meV per atom above the crystal.", "No lower state came from starting with parallel or opposed spins."]}, "run_times": {"relaxation_and_ground_state": ["r²SCAN single point, 15 runs (12 atoms): from 9 s (196 k-points, light settings) to 42 s (196 k-points, spin-polarised, light settings) on 4 vCPUs (AMD EPYC), summing to 5.2 min.", "r²SCAN single point, 4 runs (spin-polarised, light settings): from 21 s (12 atoms, 196 k-points) to 50 s (24 atoms, 96 k-points) on 16 vCPUs (AMD EPYC), summing to 2.1 min.", "r²SCAN relaxation (12 atoms, 245 k-points, 5 steps): 9 s on 16 vCPUs (AMD EPYC).", "r²SCAN single point with band energies (12 atoms, 320 k-points, bands at 125 k-points): 11 s on 16 vCPUs (AMD EPYC).", "Together these used 60 vCPU-minutes."]}}